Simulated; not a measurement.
{"formula": "Hf3MnCo2", "space_group": "P4/mmm", "property": "orbital make-up of the electronic states", "method": {"name": "r²SCAN, with Löwdin's projections of the states", "program": "our DFT code", "known_error": "In our tests on 61 crystals, our DFT code and VASP agreed within 0.05 eV on a centre and 1 point on a share nine times in ten, but another choice of orbitals often changes a share by 10 to 60% of itself, and typically moves a centre by 0.1 eV, or by 0.3 for an early metal's d and 0.7 for a metal's p."}, "notes": ["Our DFT code projects the states on free atoms' orbitals, made orthogonal by Löwdin's method, and our own script averages over energy, so counts and shares are approximate.", "A shell's centre is the mean energy of the middle 80% of its filled states, over all its element's atoms, and its marks are the means around their 10% and 90% points. Its count includes its share of the bonds, so a formally empty shell has one too.", "Energies are from the Fermi level, and states are counted down to −12 eV, or −17 for Hf 5d. A shell may have gaps between its marks, so its centre is a mean and needn't be a level. Weight in a distant band can pull a mark far out, and the centre too.", "Densities of states are of both spins, and are converged to about 5%, except beside narrow peaks and in dips. Those at the Fermi level are averaged over about 0.1 eV, so beside a steep edge they take in its tail.", "The rest of the states lies in shells that aren't named, such as most elements' outer s, or in no orbital, as between the atoms. Most metals' empty p shells aren't projected on, so their neighbours' counts and shares take in part of that weight.", "These states are calculated without spin–orbit coupling, which would split Hf 5d.", "The remaining notes are on the crystal's structure and ground state.", "r²SCAN puts the magnetic metals Cr, Fe and Co too low in energy beside many of their compounds, so one that has been made can seem unstable, most of all where that element is among its competing phases.", "r²SCAN can give a metal moments that are too large, or that the real one lacks, and can choose the wrong order."], "structure": {"cell": {"a": 3.151, "c": 9.498}, "sites": [["Hf", "1a", 0, 0, 0], ["Hf", "2g", 0, 0, 0.3378], ["Mn", "1d", 0.5, 0.5, 0.5], ["Co", "2h", 0.5, 0.5, 0.1652]], "relaxed_in": "r²SCAN", "starting_structure": "a calculated one from the Alexandria database"}, "values": {"filled_shells": {"Hf 5d": {"electrons_per_atom": 3.2, "centre_eV": -2.32, "lower_mark_eV": -4.2, "upper_mark_eV": -0.7}, "Mn 3d": {"electrons_per_atom": 6.0, "centre_eV": -1.19, "lower_mark_eV": -2.7, "upper_mark_eV": -0.4}, "Co 3d": {"electrons_per_atom": 7.8, "centre_eV": -2.28, "lower_mark_eV": -3.7, "upper_mark_eV": -1.2}}, "states_at_the_fermi_level_per_eV_per_atom": 0.5, "mean_states_per_eV_per_atom_in_ranges_from_the_fermi_level": {"−1.5 to 0 eV": 1.27, "−0.3 to 0 eV": 0.59, "0 to 0.3 eV": 0.45, "0 to 1.5 eV": 0.62}, "shares_at_the_fermi_level_percent": {"Hf 5d": 36, "Mn 3d": 32, "Co 3d": 13, "the rest": 20}, "states_at_the_fermi_level_per_eV_per_atom_of_its_element": {"Hf 5d": 0.36, "Mn 3d": 0.96, "Co 3d": 0.19}}, "ground_state": {"method": "r²SCAN", "program": "our DFT code", "energy_above_hull_meV_per_atom": 47, "magnetic_order": "ferrimagnetic"}, "notes_on_the_results": {"notes": ["Within 1.5 eV of the Fermi level the density of states, per eV and atom and averaged over about 0.1 eV, is highest (2.17) at −1.45 eV. Within 1.5 eV of the Fermi level it is lowest (0.35) at +0.40 eV."]}, "run_times": {"this_property": ["Our DFT code, r²SCAN single point with density of states (6 atoms, 484 k-points, 3,087-point k-mesh for the density of states, spin-polarised): 31 s on 16 vCPUs (AMD EPYC)."]}}